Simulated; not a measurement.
{"formula": "FeI2", "space_group": "C2/m", "property": "an error bar on a formation energy", "method": {"name": "BEEF-vdW's ensemble, starting from the crystal as relaxed in r²SCAN+U+rVV10 (U = 2.5 eV on Fe)", "program": "VASP 6.6.1", "settings": {"compare": "elements"}, "run_in": "BEEF-vdW", "as_run": ["Energies in BEEF-vdW, by VASP. Each spread is one standard deviation over its ensemble of functionals, with the structures and densities held.", "The crystal was relaxed again in BEEF-vdW, from its ground state's magnetic order, and its volume grew by 7.8%."], "in_general": "The crystal, its elements and competing phases are relaxed in BEEF-vdW, a trained functional with an ensemble of variants (Wellendorff et al., 2012). Of our 124 nonmagnetic compounds, 65% had a measured enthalpy within one spread. BEEF-vdW's formation enthalpies were 0.18 eV per atom too shallow for insulators, 0.12 for carbides, nitrides and borides, and about right for intermetallics. The spread misses errors that all variants share, as in NiO. VASP gives the energies, their parts, forces and stresses, and ASE makes the ensemble's members from the parts. Our own scripts step the structures to their minima, take differences between phases, and work out the members' spread and shares."}, "notes": ["Energies in BEEF-vdW, by VASP. Each spread is one standard deviation over its ensemble of functionals, with the structures and densities held.", "It wasn't set against any competing phase.", "BEEF-vdW is run without the Hubbard U that the ground state had on Fe, so a partly filled shell's gap may shrink or close.", "All the ensemble's functionals are GGAs, so its spread leaves out what a U or exact exchange would do to d or f electrons with moments. Our 124 test compounds had no moments."], "values": {"formation_energy_in_BEEF-vdW_in_eV_per_atom": null, "spread_of_the_formation_energy_over_BEEF-vdW's_ensemble_in_eV_per_atom": null}, "structure": {"cell": {"a": 7.097, "b": 4.024, "c": 6.782, "beta": 90.2}, "sites": [["Fe", "2a", 0, 0, 0], ["I", "4i", 0.3333, 0, 0.7599]], "relaxed_in": "r²SCAN+U+rVV10 (U = 2.5 eV on Fe)", "starting_structure": "a calculated one from the Materials Project"}, "notes_on_the_results": {"notes": ["The crystal was relaxed again in BEEF-vdW, from its ground state's magnetic order, and its volume grew by 7.8%.", "Formation energy: −0.128 eV per atom, with a spread of 0.102, from ferromagnetic bcc Fe (space group Im-3m) and solid I₂ (space group Cmce).", "These energies are from a further run on each relaxed phase, in which the crystal ended 4 meV per atom higher than before, perhaps with the electrons in another state. So none of them is counted."]}, "run_times": {"this_calculation": ["VASP, BEEF-vdW single point (6 atoms, 24 k-points, spin-polarised, light settings): 79 s on 16 vCPUs (AMD EPYC).", "The learned potential PET-OMat, finite-difference Hessian to precondition DFT's relaxation, 2 runs (6 atoms): 9 to 11 s each on 4 vCPUs (AMD EPYC).", "VASP, BEEF-vdW relaxation, 2 runs (6 atoms, spin-polarised): 25 min (120 k-points, 5 steps) and 48 min (240 k-points, 8 steps) on 16 vCPUs (AMD EPYC).", "VASP, BEEF-vdW single point with its error ensemble, 4 runs: from 27 s (4 atoms, 108 k-points) to 22 min (6 atoms, 240 k-points, spin-polarised) on 16 vCPUs (AMD EPYC), summing to 35 min.", "Together these used 29 vCPU-hours."]}}